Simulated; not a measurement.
{"material": "monolayer PtSe₂ on Pt(110)", "family": "contacts to monolayer semiconductors", "design": {"channel": "PtSe2", "contact": "Pt", "face": "(110)"}, "system": "monolayer PtSe₂ on Pt(110)", "channel": "PtSe₂", "contact": "Pt", "contact_structure": "fcc", "contact_face": "(110)", "method": "One unstrained sheet on a slab of the contact, relaxed in r²SCAN+rVV10 by our DFT code, with 0.1 eV of Gaussian smearing, from a structure that the learned potential PET-MAD had chosen and relaxed. The Fermi level and the electrostatic potential are from r²SCAN+rVV10 single points in our DFT code. The work of separation is from r²SCAN+rVV10 single points on the whole and its two parts, in our DFT code. The free sheet's HSE06 band edges, from our DFT code, with corrections for spin–orbit coupling and the k-mesh from r²SCAN+rVV10 in VASP 6.6.1 (our patched build), are placed by the electrostatic potential at the sheet's innermost atoms. The values are the cells' weighted mean. The sheet can shift the work function even of this contact's underside, so that is taken from a single point on each bare slab, with the contact's atoms left in place, in r²SCAN+rVV10 in our DFT code. The change in the vacuum level is counted from that bare underside too, so it includes any change that the sheet makes by moving the contact's top atoms.", "check_against_measurements": {"summary": "Against published spectra of 18 monolayers on clean conductors (such as those of Bruix et al.), hole barriers were 0.20 eV off (root mean square, and 0.64 at worst), and the change from one channel to another 0.13 eV off, while three monolayer transistors' electron barriers (Xing et al. and Liu et al.) were 0.16 to 0.63 eV under the calculated ones. The change from one contact to another is much less sure: in those spectra it was 0.23 eV off, no better than predicting no change (0.20), and in devices, mostly of thicker flakes that were calculated as one sheet, it was 0.34 eV off against 0.42, a gain that rests on one laboratory's series, with only 5 of 14 large calculated changes measured at half their size or more. One more measured contact gave no result, as its relaxation didn't settle. A later comparison, with one spectrum each of MoSSe, WSSe, PtTe₂, phosphorene, arsenene and PbI₂ (such as that of Sakano et al.), was worse: their hole barriers were 0.38 eV off (0.73 for phosphorene), and a change of channel 0.41 eV, against 0.73 for predicting none. Beyond those, only the dichalcogenides of Mo and W, PtSe₂, InSe and GaSe were compared. The other properties, the metallic compounds and most of the other contacts weren't.", "properties": {"electron barrier": {"bar": "missed, with an error of 0.23 eV in a change of contact in spectra, against 0.20 for predicting no change, though it met the bar in devices and, over all the spectra, for a change of channel", "least_change_taken_as_resolved": "0.45 eV"}, "hole barrier": {"bar": "missed, with an error of 0.23 eV in a change of contact in spectra, against 0.20 for predicting no change, though it met the bar in devices and, over all the spectra, for a change of channel", "least_change_taken_as_resolved": "0.45 eV"}}, "failed": {"a barrier's change between two contacts, against spectra": "an error in a change of 0.23 eV, against a bar of 0.40 and 0.20 for predicting no change, though it beat that against devices"}}, "limits": "This is an ideal, clean and static contact to an undoped sheet, unlike a metal that is evaporated straight onto one. The free sheet's edges are moved rigidly, which leaves out the contact's screening of the gap and the mixing of their states. Barriers read from transistors can be far lower. Only pure Fe, Co and Ni have spin, and no charge density wave is looked for, though a contact's free top layer can relax into one. A thin slab's work function and the change in its vacuum level swing with its thickness, and the sheet can settle differently on each slab. Here the two slabs' changes are 0.19 eV apart (3.5% of the work function).", "caution": "Some of these results are doubtful; see the notes after them.", "definitions": "The electron barrier is the sheet's conduction edge less the Fermi level, and the hole barrier the Fermi level less its valence edge. The spacing is between the two facing planes of atoms. The work of separation parts the two without letting either relax.", "free_sheet": {"structure": "1T", "lattice_A": [3.684, 3.684], "ionisation_energy_eV": 5.874, "electron_affinity_eV": 4.133}, "values": {"electron_barrier_eV": 1.107, "hole_barrier_eV": 0.634, "work_function_of_slab_underside_eV": 5.39, "vacuum_level_change_on_adding_sheet_eV": -0.296, "rigid_work_of_separation_J_per_m2": 1.769, "spacing_between_outer_planes_A": 2.167}, "cells": [{"contact_thickness": "6 planes", "contact_strains": [0.0159, -0.0135], "area_A2": 152.83, "weight": 0.5, "values": {"electron_barrier_eV": 1.091, "hole_barrier_eV": 0.65, "work_function_of_slab_underside_eV": 5.464, "vacuum_level_change_on_adding_sheet_eV": -0.391, "rigid_work_of_separation_J_per_m2": 1.846, "spacing_between_outer_planes_A": 2.165}, "largest_force_eV_per_A": 0.026, "structure_from_learned_potential": {"cell_A": [[-1.842, 9.572, 0.0], [-14.738, -6.382, 0.0], [0.0, 0.0, 25.847]], "symbols": ["Pt", "Se", "Se", "Pt", "Se", "Se", "Pt", "Se", "Se", "Pt", "Se", "Se", "Pt", "Se", "Se", "Pt", "Se", "Se", "Pt", "Se", "Se", "Pt", "Se", "Se", "Pt", "Se", "Se", "Pt", "Se", "Se", "Pt", "Se", "Se", "Pt", "Se", "Se", "Pt", "Se", "Se", "Pt", "Pt", "Pt", "Pt", "Pt", "Pt", "Pt", "Pt", "Pt", "Pt", "Pt", "Pt", "Pt", "Pt", "Pt", "Pt", "Pt", "Pt", "Pt", "Pt", "Pt", "Pt", "Pt", "Pt", "Pt", "Pt", "Pt", "Pt", "Pt", "Pt", "Pt", "Pt", "Pt", "Pt", "Pt", "Pt", "Pt", "Pt", "Pt", "Pt", "Pt", "Pt", "Pt", "Pt", "Pt", "Pt", "Pt", "Pt", "Pt", "Pt", "Pt", "Pt", "Pt", "Pt", "Pt", "Pt", "Pt", "Pt", "Pt", "Pt", "Pt", "Pt", "Pt", "Pt", "Pt", "Pt", "Pt", "Pt", "Pt", "Pt", "Pt", "Pt", "Pt", "Pt", "Pt", "Pt", "Pt", "Pt", "Pt", "Pt", "Pt", "Pt", "Pt", "Pt"], "positions_A": [[-12.938, -2.468, 17.366], [-12.948, -0.332, 18.7], [-11.043, -1.465, 15.985], [-14.792, 0.764, 17.362], [-14.749, 2.91, 18.675], [-12.965, 1.775, 15.967], [-9.215, -2.524, 17.362], [-9.236, -0.423, 18.727], [-7.282, -1.488, 16.11], [-11.06, 0.636, 17.363], [-11.118, 2.798, 18.661], [-9.172, 1.531, 15.953], [-12.93, 3.914, 17.284], [-12.935, 6.023, 18.654], [-11.069, 4.973, 15.968], [-7.366, 0.622, 17.42], [-7.412, 2.734, 18.766], [-5.501, 1.758, 16.13], [-9.24, 3.793, 17.37], [-9.255, 5.918, 18.744], [-7.38, 4.772, 16.053], [-3.724, 0.676, 17.48], [-3.706, 2.818, 18.834], [-1.969, 1.761, 16.131], [-5.559, 3.846, 17.464], [-5.543, 5.949, 18.847], [-3.733, 5.028, 16.126], [-7.38, 6.99, 17.474], [-7.383, 9.138, 18.831], [-5.596, 8.048, 16.126], [-0.068, 0.761, 17.414], [-0.046, 2.874, 18.766], [1.74, 1.866, 15.943], [-1.911, 3.938, 17.45], [-1.854, 6.085, 18.785], [-0.134, 4.99, 16.097], [-3.739, 7.1, 17.474], [-3.709, 9.215, 18.831], [-1.939, 8.263, 16.061], [0.006, -0.172, 13.889], [-0.841, 4.739, 13.825], [-2.45, 1.163, 13.85], [-3.431, 5.832, 13.862], [-5.047, 2.273, 13.834], [-6.659, -1.302, 13.812], [-5.911, 7.173, 13.869], [-7.518, 3.581, 13.881], [-9.146, -0.05, 13.91], [-10.628, -3.877, 13.884], [-10.023, 4.629, 13.814], [-11.629, 0.945, 13.913], [-13.127, -2.928, 13.935], [-14.065, 2.009, 13.81], [-12.695, -5.181, 12.518], [-13.579, -0.403, 12.536], [-0.428, 2.339, 12.527], [-1.374, 7.116, 12.523], [-2.95, 3.512, 12.533], [-4.551, -0.084, 12.534], [-3.879, 8.306, 12.524], [-5.472, 4.7, 12.528], [-7.085, 1.089, 12.537], [-8.664, -2.547, 12.534], [-7.969, 5.881, 12.527], [-9.556, 2.228, 12.527], [-11.13, -1.476, 12.574], [-12.043, 3.31, 12.508], [-10.659, -3.875, 11.138], [-11.58, 0.912, 11.138], [-13.159, -2.735, 11.138], [-14.08, 2.051, 11.138], [-15.659, -1.595, 11.138], [-2.5, 1.14, 11.138], [0.0, 0.0, 11.138], [-3.421, 5.926, 11.138], [-5.0, 2.279, 11.138], [-6.579, -1.368, 11.138], [-5.921, 7.065, 11.138], [-7.5, 3.419, 11.138], [-9.08, -0.228, 11.138], [-10.001, 4.558, 11.138], [-8.619, -2.621, 9.688], [-9.54, 2.165, 9.688], [-11.119, -1.482, 9.688], [-12.04, 3.305, 9.688], [-13.619, -0.342, 9.688], [-15.198, -3.988, 9.688], [-12.698, -5.128, 9.688], [-16.119, 0.798, 9.688], [-2.961, 3.533, 9.688], [-4.54, -0.114, 9.688], [-3.882, 8.319, 9.688], [-5.461, 4.672, 9.688], [-7.04, 1.026, 9.688], [-7.961, 5.812, 9.688], [-6.579, -1.368, 8.188], [-7.5, 3.419, 8.188], [-9.08, -0.228, 8.188], [-10.001, 4.558, 8.188], [-11.58, 0.912, 8.188], [-13.159, -2.735, 8.188], [-10.659, -3.875, 8.188], [-14.08, 2.051, 8.188], [-0.921, 4.786, 8.188], [-2.5, 1.14, 8.188], [0.0, 0.0, 8.188], [-3.421, 5.926, 8.188], [-5.0, 2.279, 8.188], [-5.921, 7.065, 8.188], [-4.54, -0.114, 7.0], [-5.461, 4.672, 7.0], [-7.04, 1.026, 7.0], [-7.961, 5.812, 7.0], [-9.54, 2.165, 7.0], [-11.119, -1.482, 7.0], [-8.619, -2.621, 7.0], [-12.04, 3.305, 7.0], [-13.619, -0.342, 7.0], [-15.198, -3.988, 7.0], [-12.698, -5.128, 7.0], [-16.119, 0.798, 7.0], [-2.961, 3.533, 7.0], [-3.882, 8.319, 7.0]]}, "structure_after_dft": {"cell_A": [[-1.842, 9.572, 0.0], [-14.738, -6.382, 0.0], [0.0, 0.0, 25.847]], "symbols": ["Pt", "Se", "Se", "Pt", "Se", "Se", "Pt", "Se", "Se", "Pt", "Se", "Se", "Pt", "Se", "Se", "Pt", "Se", "Se", "Pt", "Se", "Se", "Pt", "Se", "Se", "Pt", "Se", "Se", "Pt", "Se", "Se", "Pt", "Se", "Se", "Pt", "Se", "Se", "Pt", "Se", "Se", "Pt", "Pt", "Pt", "Pt", "Pt", "Pt", "Pt", "Pt", "Pt", "Pt", "Pt", "Pt", "Pt", "Pt", "Pt", "Pt", "Pt", "Pt", "Pt", "Pt", "Pt", "Pt", "Pt", "Pt", "Pt", "Pt", "Pt", "Pt", "Pt", "Pt", "Pt", "Pt", "Pt", "Pt", "Pt", "Pt", "Pt", "Pt", "Pt", "Pt", "Pt", "Pt", "Pt", "Pt", "Pt", "Pt", "Pt", "Pt", "Pt", "Pt", "Pt", "Pt", "Pt", "Pt", "Pt", "Pt", "Pt", "Pt", "Pt", "Pt", "Pt", "Pt", "Pt", "Pt", "Pt", "Pt", "Pt", "Pt", "Pt", "Pt", "Pt", "Pt", "Pt", "Pt", "Pt", "Pt", "Pt", "Pt", "Pt", "Pt", "Pt", "Pt", "Pt", "Pt"], "positions_A": [[-12.968, -2.488, 17.297], [-12.975, -0.352, 18.622], [-11.058, -1.48, 15.916], [-14.818, 0.744, 17.3], [-14.778, 2.884, 18.611], [-12.995, 1.76, 15.91], [-9.248, -2.542, 17.291], [-9.274, -0.434, 18.639], [-7.315, -1.481, 16.06], [-11.099, 0.632, 17.294], [-11.157, 2.783, 18.596], [-9.198, 1.521, 15.9], [-12.961, 3.889, 17.227], [-12.97, 6.008, 18.575], [-11.106, 4.956, 15.913], [-7.398, 0.621, 17.359], [-7.443, 2.722, 18.694], [-5.522, 1.773, 16.084], [-9.286, 3.796, 17.332], [-9.299, 5.928, 18.677], [-7.428, 4.749, 16.01], [-3.756, 0.682, 17.423], [-3.739, 2.824, 18.758], [-1.99, 1.734, 16.087], [-5.597, 3.85, 17.409], [-5.584, 5.953, 18.769], [-3.75, 5.034, 16.075], [-7.424, 7.001, 17.424], [-7.418, 9.152, 18.758], [-5.633, 8.024, 16.079], [-0.097, 0.739, 17.369], [-0.071, 2.861, 18.695], [1.719, 1.838, 15.897], [-1.935, 3.928, 17.386], [-1.892, 6.071, 18.714], [-0.16, 4.97, 16.051], [-3.775, 7.094, 17.42], [-3.751, 9.208, 18.764], [-1.956, 8.252, 16.016], [0.03, -0.168, 13.856], [-0.825, 4.732, 13.791], [-2.434, 1.142, 13.82], [-3.401, 5.818, 13.832], [-5.022, 2.254, 13.81], [-6.643, -1.32, 13.795], [-5.894, 7.143, 13.845], [-7.507, 3.544, 13.865], [-9.131, -0.079, 13.892], [-10.618, -3.872, 13.836], [-10.013, 4.619, 13.796], [-11.603, 0.952, 13.889], [-13.108, -2.918, 13.897], [-14.054, 2.003, 13.762], [-12.679, -5.184, 12.518], [-13.565, -0.403, 12.535], [-0.418, 2.339, 12.527], [-1.368, 7.107, 12.517], [-2.948, 3.498, 12.528], [-4.549, -0.102, 12.533], [-3.87, 8.301, 12.524], [-5.468, 4.698, 12.53], [-7.076, 1.084, 12.535], [-8.643, -2.554, 12.524], [-7.967, 5.863, 12.532], [-9.549, 2.212, 12.528], [-11.115, -1.479, 12.571], [-12.024, 3.308, 12.502], [-10.659, -3.875, 11.111], [-11.58, 0.912, 11.111], [-13.159, -2.735, 11.111], [-14.08, 2.051, 11.111], [-15.659, -1.595, 11.111], [-2.5, 1.14, 11.111], [0.0, 0.0, 11.111], [-3.421, 5.926, 11.111], [-5.0, 2.279, 11.111], [-6.579, -1.368, 11.111], [-5.921, 7.065, 11.111], [-7.5, 3.419, 11.111], [-9.08, -0.228, 11.111], [-10.001, 4.558, 11.111], [-8.619, -2.621, 9.743], [-9.54, 2.165, 9.743], [-11.119, -1.482, 9.743], [-12.04, 3.305, 9.743], [-13.619, -0.342, 9.743], [-15.198, -3.988, 9.743], [-12.698, -5.128, 9.743], [-16.119, 0.798, 9.743], [-2.961, 3.533, 9.743], [-4.54, -0.114, 9.743], [-3.882, 8.319, 9.743], [-5.461, 4.672, 9.743], [-7.04, 1.026, 9.743], [-7.961, 5.812, 9.743], [-6.579, -1.368, 8.234], [-7.5, 3.419, 8.234], [-9.08, -0.228, 8.234], [-10.001, 4.558, 8.234], [-11.58, 0.912, 8.234], [-13.159, -2.735, 8.234], [-10.659, -3.875, 8.234], [-14.08, 2.051, 8.234], [-0.921, 4.786, 8.234], [-2.5, 1.14, 8.234], [0.0, 0.0, 8.234], [-3.421, 5.926, 8.234], [-5.0, 2.279, 8.234], [-5.921, 7.065, 8.234], [-4.54, -0.114, 7.08], [-5.461, 4.672, 7.08], [-7.04, 1.026, 7.08], [-7.961, 5.812, 7.08], [-9.54, 2.165, 7.08], [-11.119, -1.482, 7.08], [-8.619, -2.621, 7.08], [-12.04, 3.305, 7.08], [-13.619, -0.342, 7.08], [-15.198, -3.988, 7.08], [-12.698, -5.128, 7.08], [-16.119, 0.798, 7.08], [-2.961, 3.533, 7.08], [-3.882, 8.319, 7.08]]}}, {"contact_thickness": "7 planes", "contact_strains": [0.0159, -0.0135], "area_A2": 152.83, "weight": 0.5, "values": {"electron_barrier_eV": 1.123, "hole_barrier_eV": 0.618, "work_function_of_slab_underside_eV": 5.316, "vacuum_level_change_on_adding_sheet_eV": -0.202, "rigid_work_of_separation_J_per_m2": 1.692, "spacing_between_outer_planes_A": 2.169}, "largest_force_eV_per_A": 0.016, "structure_from_learned_potential": {"cell_A": [[-1.842, 9.572, 0.0], [-14.738, -6.382, 0.0], [0.0, 0.0, 27.26]], "symbols": ["Pt", "Se", "Se", "Pt", "Se", "Se", "Pt", "Se", "Se", "Pt", "Se", "Se", "Pt", "Se", "Se", "Pt", "Se", "Se", "Pt", "Se", "Se", "Pt", "Se", "Se", "Pt", "Se", "Se", "Pt", "Se", "Se", "Pt", "Se", "Se", "Pt", "Se", "Se", "Pt", "Se", "Se", "Pt", "Pt", "Pt", "Pt", "Pt", "Pt", "Pt", "Pt", "Pt", "Pt", "Pt", "Pt", "Pt", "Pt", "Pt", "Pt", "Pt", "Pt", "Pt", "Pt", "Pt", "Pt", "Pt", "Pt", "Pt", "Pt", "Pt", "Pt", "Pt", "Pt", "Pt", "Pt", "Pt", "Pt", "Pt", "Pt", "Pt", "Pt", "Pt", "Pt", "Pt", "Pt", "Pt", "Pt", "Pt", "Pt", "Pt", "Pt", "Pt", "Pt", "Pt", "Pt", "Pt", "Pt", "Pt", "Pt", "Pt", "Pt", "Pt", "Pt", "Pt", "Pt", "Pt", "Pt", "Pt", "Pt", "Pt", "Pt", "Pt", "Pt", "Pt", "Pt", "Pt", "Pt", "Pt", "Pt", "Pt", "Pt", "Pt", "Pt", "Pt", "Pt", "Pt", "Pt", "Pt", "Pt", "Pt", "Pt", "Pt", "Pt", "Pt", "Pt", "Pt", "Pt", "Pt", "Pt", "Pt", "Pt"], "positions_A": [[-15.126, -4.088, 18.847], [-15.14, -2.004, 20.251], [-13.299, -3.002, 17.563], [-16.958, -0.939, 18.885], [-17.012, 1.197, 20.254], [-15.151, 0.072, 17.458], [-11.493, -4.092, 18.861], [-11.446, -1.935, 20.197], [-9.758, -3.05, 17.437], [-13.337, -0.901, 18.875], [-13.314, 1.2, 20.26], [-11.555, 0.23, 17.526], [-15.151, 2.249, 18.917], [-15.149, 4.412, 20.253], [-13.403, 3.27, 17.477], [-9.664, -0.861, 18.761], [-9.6, 1.289, 20.097], [-7.903, 0.177, 17.351], [-11.529, 2.316, 18.84], [-11.467, 4.443, 20.167], [-9.75, 3.431, 17.42], [-5.925, -0.869, 18.623], [-5.965, 1.236, 19.974], [-3.893, 0.246, 17.302], [-7.81, 2.336, 18.669], [-7.769, 4.496, 19.989], [-5.968, 3.37, 17.316], [-9.66, 5.523, 18.709], [-9.607, 7.65, 20.008], [-7.754, 6.637, 17.244], [-2.2, -0.884, 18.786], [-2.266, 1.235, 20.128], [-0.314, 0.154, 17.557], [-4.061, 2.305, 18.724], [-4.138, 4.383, 20.119], [-2.114, 3.378, 17.39], [-5.907, 5.516, 18.683], [-5.963, 7.659, 20.005], [-3.976, 6.529, 17.486], [-0.038, 0.048, 15.191], [-0.965, 4.852, 15.393], [-2.577, 1.189, 15.293], [-3.46, 6.011, 15.198], [-5.016, 2.329, 15.256], [-6.575, -1.416, 15.303], [-5.969, 7.063, 15.264], [-7.463, 3.414, 15.242], [-9.023, -0.248, 15.215], [-10.592, -3.863, 15.263], [-9.97, 4.445, 15.222], [-11.571, 0.848, 15.209], [-13.174, -2.736, 15.199], [-14.056, 2.103, 15.324], [-12.682, -5.108, 13.976], [-13.666, -0.335, 13.997], [-0.519, 2.433, 13.998], [-1.367, 7.221, 13.984], [-2.958, 3.591, 13.979], [-4.56, -0.093, 13.962], [-3.931, 8.359, 13.967], [-5.462, 4.689, 13.931], [-7.011, 0.994, 13.952], [-8.59, -2.663, 13.958], [-7.963, 5.793, 13.934], [-9.51, 2.129, 13.941], [-11.096, -1.495, 13.955], [-12.046, 3.282, 13.967], [-10.659, -3.875, 12.51], [-11.58, 0.912, 12.51], [-13.159, -2.735, 12.51], [-14.08, 2.051, 12.51], [-15.659, -1.595, 12.51], [-2.5, 1.14, 12.51], [0.0, 0.0, 12.51], [-3.421, 5.926, 12.51], [-5.0, 2.279, 12.51], [-6.579, -1.368, 12.51], [-5.921, 7.065, 12.51], [-7.5, 3.419, 12.51], [-9.08, -0.228, 12.51], [-10.001, 4.558, 12.51], [-8.619, -2.621, 11.098], [-9.54, 2.165, 11.098], [-11.119, -1.482, 11.098], [-12.04, 3.305, 11.098], [-13.619, -0.342, 11.098], [-15.198, -3.988, 11.098], [-12.698, -5.128, 11.098], [-16.119, 0.798, 11.098], [-2.961, 3.533, 11.098], [-4.54, -0.114, 11.098], [-3.882, 8.319, 11.098], [-5.461, 4.672, 11.098], [-7.04, 1.026, 11.098], [-7.961, 5.812, 11.098], [-6.579, -1.368, 9.7], [-7.5, 3.419, 9.7], [-9.08, -0.228, 9.7], [-10.001, 4.558, 9.7], [-11.58, 0.912, 9.7], [-13.159, -2.735, 9.7], [-10.659, -3.875, 9.7], [-14.08, 2.051, 9.7], [-0.921, 4.786, 9.7], [-2.5, 1.14, 9.7], [0.0, 0.0, 9.7], [-3.421, 5.926, 9.7], [-5.0, 2.279, 9.7], [-5.921, 7.065, 9.7], [-4.54, -0.114, 8.175], [-5.461, 4.672, 8.175], [-7.04, 1.026, 8.175], [-7.961, 5.812, 8.175], [-9.54, 2.165, 8.175], [-11.119, -1.482, 8.175], [-8.619, -2.621, 8.175], [-12.04, 3.305, 8.175], [-13.619, -0.342, 8.175], [-15.198, -3.988, 8.175], [-12.698, -5.128, 8.175], [-16.119, 0.798, 8.175], [-2.961, 3.533, 8.175], [-3.882, 8.319, 8.175], [-2.5, 1.14, 7.0], [-3.421, 5.926, 7.0], [-5.0, 2.279, 7.0], [-5.921, 7.065, 7.0], [-7.5, 3.419, 7.0], [-9.08, -0.228, 7.0], [-6.579, -1.368, 7.0], [-10.001, 4.558, 7.0], [-11.58, 0.912, 7.0], [-13.159, -2.735, 7.0], [-10.659, -3.875, 7.0], [-14.08, 2.051, 7.0], [-15.659, -1.595, 7.0], [-14.738, -6.382, 7.0]]}, "structure_after_dft": {"cell_A": [[-1.842, 9.572, 0.0], [-14.738, -6.382, 0.0], [0.0, 0.0, 27.26]], "symbols": ["Pt", "Se", "Se", "Pt", "Se", "Se", "Pt", "Se", "Se", "Pt", "Se", "Se", "Pt", "Se", "Se", "Pt", "Se", "Se", "Pt", "Se", "Se", "Pt", "Se", "Se", "Pt", "Se", "Se", "Pt", "Se", "Se", "Pt", "Se", "Se", "Pt", "Se", "Se", "Pt", "Se", "Se", "Pt", "Pt", "Pt", "Pt", "Pt", "Pt", "Pt", "Pt", "Pt", "Pt", "Pt", "Pt", "Pt", "Pt", "Pt", "Pt", "Pt", "Pt", "Pt", "Pt", "Pt", "Pt", "Pt", "Pt", "Pt", "Pt", "Pt", "Pt", "Pt", "Pt", "Pt", "Pt", "Pt", "Pt", "Pt", "Pt", "Pt", "Pt", "Pt", "Pt", "Pt", "Pt", "Pt", "Pt", "Pt", "Pt", "Pt", "Pt", "Pt", "Pt", "Pt", "Pt", "Pt", "Pt", "Pt", "Pt", "Pt", "Pt", "Pt", "Pt", "Pt", "Pt", "Pt", "Pt", "Pt", "Pt", "Pt", "Pt", "Pt", "Pt", "Pt", "Pt", "Pt", "Pt", "Pt", "Pt", "Pt", "Pt", "Pt", "Pt", "Pt", "Pt", "Pt", "Pt", "Pt", "Pt", "Pt", "Pt", "Pt", "Pt", "Pt", "Pt", "Pt", "Pt", "Pt", "Pt", "Pt", "Pt"], "positions_A": [[-15.121, -4.082, 18.791], [-15.137, -1.995, 20.179], [-13.289, -2.992, 17.523], [-16.966, -0.931, 18.845], [-17.021, 1.207, 20.188], [-15.15, 0.085, 17.43], [-11.492, -4.09, 18.818], [-11.45, -1.933, 20.14], [-9.745, -3.074, 17.401], [-13.329, -0.892, 18.827], [-13.317, 1.213, 20.194], [-11.542, 0.234, 17.486], [-15.156, 2.26, 18.873], [-15.156, 4.431, 20.195], [-13.399, 3.261, 17.44], [-9.662, -0.878, 18.715], [-9.602, 1.269, 20.04], [-7.902, 0.15, 17.309], [-11.522, 2.312, 18.793], [-11.473, 4.442, 20.109], [-9.736, 3.425, 17.384], [-5.936, -0.884, 18.569], [-5.971, 1.213, 19.909], [-3.885, 0.242, 17.243], [-7.812, 2.315, 18.616], [-7.769, 4.47, 19.935], [-5.974, 3.342, 17.27], [-9.656, 5.503, 18.674], [-9.607, 7.632, 19.952], [-7.72, 6.623, 17.187], [-2.205, -0.894, 18.72], [-2.268, 1.236, 20.044], [-0.319, 0.154, 17.518], [-4.071, 2.296, 18.67], [-4.139, 4.363, 20.062], [-2.107, 3.395, 17.351], [-5.914, 5.495, 18.637], [-5.972, 7.653, 19.93], [-3.987, 6.502, 17.453], [-0.032, 0.039, 15.164], [-0.962, 4.83, 15.354], [-2.564, 1.183, 15.256], [-3.468, 6.01, 15.173], [-5.007, 2.337, 15.214], [-6.573, -1.415, 15.25], [-5.967, 7.091, 15.214], [-7.457, 3.423, 15.188], [-9.015, -0.247, 15.176], [-10.569, -3.87, 15.223], [-9.965, 4.427, 15.186], [-11.566, 0.818, 15.169], [-13.165, -2.756, 15.165], [-14.035, 2.096, 15.278], [-12.68, -5.122, 13.949], [-13.664, -0.347, 13.962], [-0.508, 2.425, 13.957], [-1.372, 7.209, 13.971], [-2.957, 3.588, 13.95], [-4.549, -0.087, 13.924], [-3.919, 8.355, 13.929], [-5.458, 4.696, 13.901], [-7.007, 1.002, 13.923], [-8.586, -2.66, 13.927], [-7.957, 5.795, 13.911], [-9.509, 2.117, 13.916], [-11.095, -1.514, 13.925], [-12.037, 3.278, 13.931], [-10.659, -3.875, 12.497], [-11.58, 0.912, 12.497], [-13.159, -2.735, 12.497], [-14.08, 2.051, 12.497], [-15.659, -1.595, 12.497], [-2.5, 1.14, 12.497], [0.0, 0.0, 12.497], [-3.421, 5.926, 12.497], [-5.0, 2.279, 12.497], [-6.579, -1.368, 12.497], [-5.921, 7.065, 12.497], [-7.5, 3.419, 12.497], [-9.08, -0.228, 12.497], [-10.001, 4.558, 12.497], [-8.619, -2.621, 11.101], [-9.54, 2.165, 11.101], [-11.119, -1.482, 11.101], [-12.04, 3.305, 11.101], [-13.619, -0.342, 11.101], [-15.198, -3.988, 11.101], [-12.698, -5.128, 11.101], [-16.119, 0.798, 11.101], [-2.961, 3.533, 11.101], [-4.54, -0.114, 11.101], [-3.882, 8.319, 11.101], [-5.461, 4.672, 11.101], [-7.04, 1.026, 11.101], [-7.961, 5.812, 11.101], [-6.579, -1.368, 9.742], [-7.5, 3.419, 9.742], [-9.08, -0.228, 9.742], [-10.001, 4.558, 9.742], [-11.58, 0.912, 9.742], [-13.159, -2.735, 9.742], [-10.659, -3.875, 9.742], [-14.08, 2.051, 9.742], [-0.921, 4.786, 9.742], [-2.5, 1.14, 9.742], [0.0, 0.0, 9.742], [-3.421, 5.926, 9.742], [-5.0, 2.279, 9.742], [-5.921, 7.065, 9.742], [-4.54, -0.114, 8.233], [-5.461, 4.672, 8.233], [-7.04, 1.026, 8.233], [-7.961, 5.812, 8.233], [-9.54, 2.165, 8.233], [-11.119, -1.482, 8.233], [-8.619, -2.621, 8.233], [-12.04, 3.305, 8.233], [-13.619, -0.342, 8.233], [-15.198, -3.988, 8.233], [-12.698, -5.128, 8.233], [-16.119, 0.798, 8.233], [-2.961, 3.533, 8.233], [-3.882, 8.319, 8.233], [-2.5, 1.14, 7.069], [-3.421, 5.926, 7.069], [-5.0, 2.279, 7.069], [-5.921, 7.065, 7.069], [-7.5, 3.419, 7.069], [-9.08, -0.228, 7.069], [-6.579, -1.368, 7.069], [-10.001, 4.558, 7.069], [-11.58, 0.912, 7.069], [-13.159, -2.735, 7.069], [-10.659, -3.875, 7.069], [-14.08, 2.051, 7.069], [-15.659, -1.595, 7.069], [-14.738, -6.382, 7.069]]}}], "notes_on_the_results": {"notes": ["the sheet is chemically bound, by over 1 J/m², so mixed states may lie in its gap, and the barriers only say where the free sheet's edges would lie"]}, "run_times": ["starting structure from the learned potential PET-MAD, 2 runs (123 to 137 atoms): 137 to 144 s each on 16 vCPUs (AMD EPYC).", "r²SCAN+rVV10 relaxation in our DFT code, 2 runs (123 to 137 atoms): 542 to 1,748 s each on 60 vCPUs (AMD EPYC, Intel Xeon).", "r²SCAN+rVV10 single point in our DFT code, 2 runs (123 to 137 atoms): 418 to 810 s each on 60 vCPUs (Intel Xeon).", "r²SCAN+rVV10 single points on the whole and its two parts in our DFT code, 2 runs (123 to 137 atoms): 491 to 589 s each on 60 vCPUs (AMD EPYC).", "single point in r²SCAN+rVV10, in our DFT code, 2 runs (84 to 98 atoms): 577 to 873 s each on 16 vCPUs (Intel Xeon)."]}